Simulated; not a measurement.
{"formula": "Y6RuTe2", "space_group": "P-62m", "property": "electric field gradients and quadrupole couplings", "method": {"name": "r²SCAN+rVV10", "program": "dft", "known_error": "In our tests on 74 crystals, 83 quadrupole couplings of various elements lay typically 10% from the measured ones, and within 25% four times in five, though small ones can be far off."}, "notes": ["The gradients are for atoms at rest. Vzz is the tensor's principal value of largest size. A coupling is the size of eQVzz/h, for the isotope's tabulated quadrupole moment Q (Stone, IAEA, INDC(NDS)-0833, 2021). A site's number counts its element's sites in the structure's order.", "Spin–orbit coupling is left out, which can move the gradients at and beside Te. In our tests it moved some heavy elements' by next to nothing, and Bi's in Bi₂Se₃ by over half."], "caution": "Some of these results are doubtful; see the notes after them.", "structure": {"cell": {"a": 8.286, "c": 4.035}, "sites": [["Y", "3f", 0.3954, 0, 0], ["Y", "3g", 0.7612, 0, 0.5], ["Ru", "1a", 0, 0, 0], ["Te", "2d", "1/3", "2/3", 0.5]], "relaxed_in": "r²SCAN+rVV10", "starting_structure": "a calculated one from the Alexandria database"}, "values": {"sites": {"Y1": {"Vzz_1e21_V_per_m2": -4.95, "asymmetry": 0.44}, "Y2": {"Vzz_1e21_V_per_m2": -6.48, "asymmetry": 0.56}, "Ru": {"Vzz_1e21_V_per_m2": 9.21, "asymmetry": 0.0, "Vzz_axis": "along c", "isotope": "101Ru", "quadrupole_coupling_size_MHz": 102, "highest_NQR_line_MHz": 30.7}, "Te": {"Vzz_1e21_V_per_m2": -7.69, "asymmetry": 0.0}}}, "ground_state": {"method": "r²SCAN+rVV10", "program": "dft", "energy_above_hull_meV_per_atom": 1, "magnetic_order": "none"}, "notes_on_the_results": {"notes": ["By Löwdin's projections, Ru's d orbitals hold 7.53 electrons, and dxy + dx²−y² − (dxz + dyz)/2 − dz² is −0.02, with z along the axis of Vzz. These counts move charge from anions to cations, so they compare only between sites with like neighbours, and to about 0.03 electron. A positive imbalance makes Vzz more positive, but uneven p orbitals, which aren't counted, often outweigh it.", "At Y1, Y2 and Te, a coarser mesh of k-points may change the gradient by up to a quarter, or by 0.04 × 10²¹ V/m² where it is small."]}, "run_times": {"this_property": ["r²SCAN+rVV10 single point with electric field gradients, 2 runs (9 atoms): 14 s (1,024 k-points) and 23 s (2,000 k-points) on 16 vCPUs (AMD EPYC).", "r²SCAN+rVV10 single point (9 atoms, 432 k-points): 33 s on 4 vCPUs (AMD EPYC).", "Together these used 12 vCPU-minutes."]}}